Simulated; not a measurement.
{"formula": "CaGa2Ge2", "space_group": "P-3m1", "property": "band gap", "method": {"name": "HSE06, without phonons or spin–orbit coupling", "program": "dft", "known_error": "In our tests HSE06 closed several narrow gaps, of up to 0.3 eV, and an optical one of 0.75 eV. A zero can also be false where the real crystal has a lower symmetry."}, "values": {"band_gap_eV": 0.0}, "structure": {"cell": {"a": 4.183, "c": 7.146}, "sites": [["Ca", "1a", 0, 0, 0], ["Ga", "2d", "1/3", "2/3", 0.3618], ["Ge", "2d", "1/3", "2/3", 0.7389]], "relaxed_in": "r²SCAN", "starting_structure": "a calculated one from the Alexandria database"}, "ground_state": {"method": "r²SCAN", "program": "dft", "energy_above_hull_meV_per_atom": 35, "band_gap_eV": 0.0, "magnetic_order": "none"}, "run_times": {"this_property": ["HSE06 single point with band energies (5 atoms, 196 k-points, bands at 5 k-points): 22 s on 16 vCPUs (AMD EPYC)."]}}